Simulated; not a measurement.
{"formula": "C13H11BrO5", "space_group": "P-1", "property": "spin–orbit splittings at the band edges", "method": {"name": "r²SCAN with spin–orbit coupling", "program": "dft", "known_error": "In our tests on 11 semiconductors with no atom heavier than tellurium, r²SCAN's split-off energies were typically 5% under the measured ones (in Carrier and Wei, arXiv:cond-mat/0403409), while its gaps are usually too narrow, and its spin splittings have had only one test against measurement (Sakano et al., arXiv:1205.3005)."}, "notes": ["The bands, and so the gap, were made self-consistent with spin–orbit coupling, with no atom moved.", "The crystal has an inversion, which with time reversal keeps every level twofold, so no band's spins are split.", "Coordinates of k are in the reciprocal axes of the conventional cell.", "The remaining notes are on the crystal's structure and ground state.", "In a crystal of molecules, the gap in r²SCAN+rVV10 was typically 35 to 45% narrower than by G₀W₀ in our tests."], "structure": {"cell": {"a": 6.118, "b": 9.488, "c": 10.783, "alpha": 102.82, "beta": 101.62, "gamma": 92.85}, "sites": [["C", "2i", -0.007, 0.0155, 0.3357], ["C", "2i", 0.0172, 0.5085, 0.2289], ["C", "2i", 0.0319, 0.7661, 0.3096], ["C", "2i", 0.0733, 0.372, 0.7081], ["C", "2i", 0.1429, 0.9914, 0.8015], ["C", "2i", 0.2141, 0.5286, 0.186], ["C", "2i", 0.2115, 0.8737, 0.972], ["C", "2i", 0.2384, 0.7857, 0.2745], ["C", "2i", 0.2411, 0.0446, 0.3476], ["C", "2i", 0.3286, 0.6646, 0.2106], ["C", "2i", 0.3361, 0.6429, 0.5699], ["C", "2i", 0.3415, 0.1956, 0.3932], ["C", "2i", 0.3547, 0.9296, 0.3135], ["H", "2i", 0.0657, 0.8991, 0.5968], ["H", "2i", 0.0644, 0.5997, 0.7863], ["H", "2i", 0.136, 0.7799, 0.9956], ["H", "2i", 0.2243, 0.3845, 0.6722], ["H", "2i", 0.1623, 0.6499, 0.5778], ["H", "2i", 0.1978, 0.9735, 0.042], ["H", "2i", 0.3459, 0.5952, 0.4698], ["H", "2i", 0.3874, 0.8646, 0.9703], ["H", "2i", 0.421, 0.5784, 0.6333], ["H", "2i", 0.484, 0.6802, 0.1795], ["H", "2i", 0.4671, 0.0588, 0.6822], ["O", "2i", 0.0611, 0.1173, 0.6304], ["O", "2i", 0.0861, 0.8766, 0.8439], ["O", "2i", 0.2387, 0.2976, 0.4301], ["O", "2i", 0.2851, 0.0887, 0.8622], ["O", "2i", 0.4406, 0.7902, 0.6109], ["Br", "2i", 0.3247, 0.3652, 0.0899]], "relaxed_in": "r²SCAN+rVV10", "starting_structure": "a measured one from the Crystallography Open Database"}, "values": {"r²SCAN_gap_without_the_coupling_eV": 2.54, "r²SCAN_gap_with_the_coupling_eV": 2.54, "valence_top_at": "near k = (0.33, −0.5, 0.33)", "conduction_bottom_at": "zone-boundary point k = (0, 0.5, −0.5)", "valence_spin_splitting_meV": 0, "valence_spin_splitting_coefficient_α_eV_Å": 0, "conduction_spin_splitting_meV": 0, "conduction_spin_splitting_coefficient_α_eV_Å": 0}, "ground_state": {"method": "r²SCAN+rVV10", "program": "dft", "energy_above_hull_meV_per_atom": 271, "magnetic_order": "none"}, "notes_on_the_results": {"notes": ["Without the coupling, neither edge is a threefold level that lies clear of the other bands, so no split-off energy is given.", "The remaining notes are on the crystal's structure and ground state.", "Its volume ends 7% smaller than in the measured structure from which it began. The calculation leaves out thermal and zero-point expansion."]}, "run_times": {"this_property": ["r²SCAN single point, 2 runs (60 atoms): 12 s (16 k-points) and 12 s (72 k-points) on 16 vCPUs.", "r²SCAN single point with band energies, 3 runs (60 atoms, 16 k-points): from 6 s (bands at 15 k-points) to 26 s (bands at 80 k-points) on 16 vCPUs, summing to 51 s.", "r²SCAN+SOC single point with band energies (60 atoms, 16 k-points, with a search for the band edges over many further k-points): 15 s on 16 vCPUs (AMD EPYC).", "Together these used 24 vCPU-minutes."]}}